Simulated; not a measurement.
{"formula": "HgIBr", "space_group": "Cmc2_1", "property": "effective masses", "method": {"name": "r²SCAN+rVV10 without spin–orbit coupling or phonons, as the bare bands' conductivity masses, averaged over each edge's carriers at 300 K", "program": "The DFT code and BoltzTraP2 26.3.1", "known_error": "We have no test on crystals of molecules, whose masses depend strongly on the functional, and whose real carriers often hop as small polarons."}, "notes": ["A carrier's mass is the harmonic mean over directions.", "The distance to the next band is the least at one k-point, among the states within 0.1 eV of the edge.", "Spin–orbit coupling on its heavy atoms can change the masses markedly.", "Coordinates of k are in the reciprocal axes of the conventional cell.", "The remaining notes are on the crystal's structure and ground state.", "In a crystal of molecules, the gap in r²SCAN+rVV10 was typically 35 to 45% narrower than by G₀W₀ in our tests.", "With spin–orbit coupling a gap in r²SCAN+rVV10 is usually too narrow, so it needn't be nearer the real one than the gap without."], "structure": {"cell": {"a": 4.548, "b": 7.199, "c": 13.067}, "sites": [["Hg", "4a", 0, 0.1577, 0], ["I", "4a", 0, 0.111, 0.3618], ["Br", "4a", 0, 0.4158, 0.128]], "relaxed_in": "r²SCAN+rVV10", "starting_structure": "a calculated one from the Materials Project"}, "values": {"electron_mass_mₑ": 0.41, "electron_masses_by_direction_mₑ": {"along c": 0.32, "along b": 0.39, "along a": 0.63}, "electron_density_of_states_mass_mₑ": 0.41, "effective_density_of_conduction_states_at_300_K_per_cm3": 6.7e+18, "conduction_bottom_at": "Γ", "distance_to_the_next_conduction_band_eV": 0.98, "hole_mass_mₑ": 1.6, "hole_masses_by_direction_mₑ": {"along b": 0.96, "along a": 1.4, "along c": 9.4}, "hole_density_of_states_mass_mₑ": 3.1, "effective_density_of_valence_states_at_300_K_per_cm3": 1.4e+20, "valence_top_at": "near k = (0, 0, 0.33)", "distance_to_the_next_valence_band_eV": 0.0}, "ground_state": {"method": "r²SCAN+rVV10", "program": "dft", "energy_above_hull_meV_per_atom": 6, "magnetic_order": "none"}, "run_times": {"this_property": ["r²SCAN+rVV10 single point with band energies, 3 runs (6 atoms, 48 k-points): from 9 s (bands at 1 k-point) to 18 s (bands at 62 k-points) on 4 vCPUs (AMD EPYC), summing to 43 s.", "r²SCAN+rVV10 single point with band energies, 4 runs (6 atoms, 48 k-points): from 14 s (bands at 252 k-points) to 20 s (bands at 320 k-points) on 16 vCPUs (AMD EPYC), summing to 65 s.", "BoltzTraP2, band interpolation and Boltzmann transport (6 atoms, 6 bands, 596 irreducible k-points): 25 s on 4 vCPUs (Intel Xeon).", "Together these used 22 vCPU-minutes."]}}